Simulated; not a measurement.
{"fragment": "C2H5", "formula": "C2H5", "covered_by": "cod*, 2 in the cell, or 1.3 a nm²", "abbreviations": {"cod": "1,5-cyclooctadiene, C8H12"}, "face": "Ru(0001)", "about": "Part of a network of reactions for the thermal atomic layer deposition of Ru on itself. The slab was cut from the crystal at rev-vdW-DF2's lattice (a = 2.711, c = 4.276 Å), and is 6.4 Å thick, with its lowest 50% of atoms held. In rev-vdW-DF2's tests of this slab with Cl, CO and an adatom, a finer k-mesh than the energies' moved an energy of adsorption by up to 0.01 eV (0.5%), a wider cell (where the site was the same) by 0.01 eV (0.6%), and more held layers by 0.07 eV (3.3%), where the percentages are of those energies' mean size.", "method": "Plane-wave PAW DFT in our DFT code. rev-vdW-DF2 made the structures and vibrations, from starts that learned potentials proposed, and r²SCAN+rVV10, optB88-vdW and RPBE are single points on those structures. optB88-vdW is close kin to rev-vdW-DF2, so their agreement shows little. RPBE has no dispersion, so it binds large fragments too weakly, to the slab and to each other. A star marks what is adsorbed. Energies are electronic, with no zero-point energy unless they say so. PET-MAD ran with D3 dispersion. The slab is Ru100, with its lowest 50 atoms held, in a cell of 1.59 nm² by 25 Å, with a dipole correction. Its k-mesh is 2×2 shifted for structures and 3×3 shifted for energies, which are extrapolated from a Gaussian smearing of 0.2 eV. Each energy had a search for lower electronic states. rev-vdW-DF2's also tested for a magnet, and the other methods have spin only where it found one. In a bond or a structure the slab's atoms are marked (s) and the layer's (l), and z is from the slab's highest atom under the layer alone. Atoms count as bonded within 1.22 times the sum of their covalent radii plus 0.1 Å, and hollows of different stacking aren't told apart. Wavenumbers are with the slab held still, so by the reduced mass the stretch of a bond to one of its atoms is too low, by up to about half where that atom is much the lighter. The layer is held still too, so the stretch of a heavy atom's bond to one of its light atoms can be several times too low. The layer's copies are spectators, and whatever the equation names is added to them. Every structure has that same count, which stay whole on the slab but are arranged anew, and its energy is taken against the layer alone, as its own search arranged it, which needn't be the lowest way. What is added can squeeze the spectators into the rest of a small cell, which can cost more than on a wide face at this coverage. Only a metal atom that is added, bare or in a complex, may bond to spectators, and not if one of its ligands is their like. Any other bond to one counts as another species, and so as another step. Whether such a layer would form, or last at a process's temperature, isn't tested here.", "the_layer_alone_in_rev-vdW-DF2": {"copies_by_their_bonds": {"C to 2 Ru (×4); H to 1 Ru (×4)": 1, "C to 1 Ru (×4); H to 1 Ru (×2)": 1}}, "known_errors": ["Against 9 binding energies of H, O and small molecules on Ru, Rh and Ir, derived from measurements, the mean absolute error was 0.33 eV (29% of the mean size) in rev-vdW-DF2, 0.49 (43%) in r²SCAN+rVV10, 0.33 (29%) in optB88-vdW and 0.29 (25%) in RPBE. In rev-vdW-DF2, all of them were too strong. RPBE's error is mostly that of NH₃ and two alkanes, which it binds too weakly or not at all. In rev-vdW-DF2, 7 differences between them of over 0.2 eV (0.61 on average) were 25% off, and 100% had the right sign. So rev-vdW-DF2 missed our pass mark (0.2 eV and 25%, with differences under 50% off and 85% right in sign). Trends between faces are barely tested. No measured case had a halogen, a precursor or a large ligand, or was on Mo or a compound.", "That check is of clean faces. Among spectators only two values were checked, water's binding among O on Ru and CO's barrier to burning among O on Rh (with 0.44 of a layer, against the measured 0.5), and the mean absolute error was 0.18 eV (20% of the mean size) in rev-vdW-DF2, 0.33 (37%) in r²SCAN+rVV10, 0.18 (21%) in optB88-vdW and 0.27 (30%) in RPBE. These are too few for a pass.", "A lower arrangement may exist. A fragment that is no step's reactant has seldom had such a start.", "Of 161 random states and tops on covered faces, a search twice as long from another seed found one lower by over 0.1 eV for 29 (18%), by 1.12 eV at most, and only a higher one for 25. It found one for 1 of the 2 that had none.", "In 14 random cases with no spin in the narrower cells, VASP's r²SCAN+rVV10 gave the saddles' heights over their two ends within 0.008 eV of this program's on average (1.0% of their mean size), and 0.04 eV at worst."], "search": "The learned potential PET-MAD relaxed 73 starts, and then 32 changes to the lowest. Some were set aside, as a spectator broke up (11 starts); it broke up (1 start). Another learned potential relaxed the lowest again. DFT relaxed 4 of the proposed structures.", "reaction": "2 CH4(g) → C2H5* + 1.5 H2(g)", "its_energy_eV": {"covered": {"rev-vdW-DF2": 0.95, "r²SCAN+rVV10": 0.95, "optB88-vdW": 0.96, "RPBE": 1.91, "range": "0.96 eV, 81% of their mean size (0.01 eV without RPBE)", "signs": "agree"}, "clean": {"rev-vdW-DF2": 0.74, "r²SCAN+rVV10": 0.72, "optB88-vdW": 0.82, "RPBE": 1.64}}, "rise_from_the_clean_face_eV": {"rev-vdW-DF2": 0.21, "r²SCAN+rVV10": 0.23, "optB88-vdW": 0.14, "RPBE": 0.28, "range": "0.14 eV, 65% of their mean size (0.09 eV without RPBE)", "signs": "agree"}, "in_rev-vdW-DF2": {"bonded": "C to 2 Ru; H to 1 Ru", "bonded_on_the_clean_face": "C to 3 Ru; H to 1 Ru (×2)", "bonds_to_the_slab_Å": {"C1–Ru(s)": [2.17, 2.44], "H2–Ru(s)": [1.95]}, "own_bonds_Å": {"C1–H2": 1.16, "C1–H3": 1.1, "C1–C4": 1.53, "C4–H5": 1.11, "C4–H6": 1.11, "C4–H7": 1.1}, "bader_charge_e": -0.3, "bader_charges_e": {"C1": -0.24, "H2": -0.05, "H3": 0.01, "C4": 0.02, "H5": -0.03, "H6": -0.02, "H7": 0.01}, "work_function_eV": {"the_layer_alone": 3.68, "with_it": 3.55}, "wavenumbers_cm-1": "50 113 199 221 241 388 550 885 953 970 1140 1209 1339 1376 1404 1420 2310 2827 2890 2910 2987", "to_the_nearest_spectators_Å": ["H2–H(l) 2.54", "H5–H(l) 2.64"], "structure_Å": "C1 0.00 0.00 1.45; H2 -1.15 -0.13 1.44; H3 0.30 -0.95 1.92; C4 0.27 1.18 2.38; H5 -0.10 2.14 1.95; H6 -0.23 1.05 3.36; H7 1.35 1.31 2.55; Ru(s) 1.12 0.04 -0.42; Ru(s) -1.51 0.06 -0.47; H(l) -2.89 1.59 2.11; H(l) 1.26 4.33 1.40"}, "notes": ["Some of the clean face's values are from a cell of another width."], "run_times": ["a search for a fragment's layers with the learned potential PET-MAD (260 atoms): 7,534 s on 16 vCPUs (AMD EPYC).", "anneals by molecular dynamics, and relaxations with a learned potential, and not DFT (140 atoms): 61 s on one shared H100.", "relaxations with a learned potential, and not DFT, 2 runs (140 to 147 atoms): 1 to 2 s each on one shared H100.", "rev-vdW-DF2 relaxation of a slab in our DFT code, 8 runs (140 to 147 atoms): 224 to 499 s each on 16 vCPUs (AMD EPYC).", "rev-vdW-DF2 single point on a slab in our DFT code, with a search for lower electronic states, 4 runs (140 to 147 atoms): 154 to 1,834 s each on 16 vCPUs (AMD EPYC, Intel Xeon).", "a search for a fragment's poses with the learned potential PET-MAD (107 atoms): 191 s on 16 vCPUs (AMD EPYC).", "a search for a fragment's poses among spectators with the learned potential PET-MAD (147 atoms): 506 s on 16 vCPUs (Intel Xeon).", "r²SCAN+rVV10 single point on a slab in our DFT code, with a search for lower electronic states, 2 runs (140 to 147 atoms): 506 to 619 s each on 16 vCPUs (AMD EPYC).", "optB88-vdW single point on a slab in our DFT code, with a search for lower electronic states, 2 runs (140 to 147 atoms): 165 to 392 s each on 16 vCPUs (AMD EPYC, Intel Xeon).", "RPBE single point on a slab in our DFT code, with a search for lower electronic states, 2 runs (140 to 147 atoms): 98 to 106 s each on 16 vCPUs (AMD EPYC).", "rev-vdW-DF2 force constants of an adsorbate by finite differences in our DFT code, 2 runs (147 atoms): 1,106 to 2,035 s each on 16 vCPUs (Intel Xeon)."]}